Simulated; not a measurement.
{"formula": "PrRh6Ge4", "space_group": "P-6m2", "property": "electric field gradients and quadrupole couplings", "method": {"name": "r²SCAN", "program": "our DFT code", "known_error": "In our tests on 74 crystals, 83 quadrupole couplings of various elements lay typically 10% from the measured ones, and within 25% four times in five, though small ones can be far off."}, "notes": ["The gradients are for atoms at rest. Vzz is the tensor's principal value of largest size. A coupling is the size of eQVzz/h, for the isotope's tabulated quadrupole moment Q (Stone, IAEA, INDC(NDS)-0833, 2021). A site's number counts its element's sites in the structure's order.", "In our tests on five metals of lanthanides with 4f in the core, each relaxed in both codes, our DFT code's and VASP's gradients at atoms other than the lanthanide and Pt differed by up to a quarter, and small ones and their asymmetries by more.", "Any hyperfine field from the 4f moments of Pr is left out.", "The remaining notes are on the crystal's structure and ground state.", "Pr is calculated as trivalent, with its 4f electrons held in the core, so their moment and levels are left out. Its PAW file is pslibrary's, regenerated with an added f projector that was set by agreement with VASP."], "caution": "Some of these results are doubtful; see the notes after them.", "structure": {"cell": {"a": 7.165, "c": 3.871}, "sites": [["Pr", "1a", 0, 0, 0], ["Rh", "3j", 0.5331, 0.4669, 0], ["Rh", "3k", 0.2012, 0.7988, 0.5], ["Ge", "1c", "1/3", "2/3", 0], ["Ge", "3k", 0.8009, 0.1991, 0.5]], "relaxed_in": "r²SCAN", "starting_structure": "a calculated one from the Materials Project"}, "values": {"sites": {"Pr": {"Vzz_1e21_V_per_m2": null}, "Rh1": {"Vzz_1e21_V_per_m2": 4.36, "asymmetry": 0.8}, "Rh2": {"Vzz_1e21_V_per_m2": -4.94, "asymmetry": 0.37}, "Ge1": {"Vzz_1e21_V_per_m2": 1.6, "asymmetry": 0.0, "Vzz_axis": "along c", "isotope": "73Ge", "quadrupole_coupling_size_MHz": 7.6, "highest_NQR_line_MHz": 1.27}, "Ge2": {"Vzz_1e21_V_per_m2": 7.98, "asymmetry": 0.37, "Vzz_axis": "at right angles to c", "isotope": "73Ge", "quadrupole_coupling_size_MHz": 37.8, "highest_NQR_line_MHz": 6.24}}}, "ground_state": {"method": "r²SCAN", "program": "our DFT code", "energy_above_hull_meV_per_atom": 0, "magnetic_order_without_4f_moments": "none"}, "notes_on_the_results": {"notes": ["In 10²¹ V/m², Vzz comes out as −6.28 (asymmetry 0.00) at Pr. That isn't given as a value, since the 4f electrons are frozen as a round shell, which leaves out their own gradient.", "By Löwdin's projections, Ge1's p orbital along the axis of Vzz holds 0.91 electrons, and the two across it 0.95 each on average; Ge2's p orbital along the axis of Vzz holds 0.84 electrons, and the two across it 0.98 each on average. These counts move charge from anions to cations, so they compare only between sites with like neighbours, and to about 0.03 electron. In our tests an imbalance of under 0.2 electron followed the gradient poorly.", "At Rh1 and Rh2, a coarser mesh of k-points may change the gradient by up to a quarter, or by 0.04 × 10²¹ V/m² where it is small.", "Where the asymmetry is near 1, Vzz's sign and axis say little."]}, "run_times": {"this_property": ["Our DFT code, r²SCAN single point with electric field gradients (11 atoms, 1,377 k-points): 20 s on 16 vCPUs (AMD EPYC).", "Our DFT code, r²SCAN single point with electric field gradients (11 atoms, 637 k-points): 38 s on 4 vCPUs (AMD EPYC).", "Our DFT code, r²SCAN single point (11 atoms, 637 k-points): 52 s on 4 vCPUs (AMD EPYC).", "Together these used 11 vCPU-minutes."]}}